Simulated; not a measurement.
{"formula": "Cs2CeI4Br2", "space_group": "C2/m", "property": "orbital make-up of the electronic states", "method": {"name": "r²SCAN+rVV10, with Löwdin's projections of the states", "program": "our DFT code", "known_error": "In our tests on 61 crystals, our DFT code and VASP agreed within 0.05 eV on a centre and 1 point on a share nine times in ten, but another choice of orbitals often changes a share by 10 to 60% of itself, and typically moves a centre by 0.1 eV, or by 0.3 for an early metal's d and 0.7 for a metal's p."}, "notes": ["Our DFT code projects the states on free atoms' orbitals, made orthogonal by Löwdin's method, and our own script averages over energy, so counts and shares are approximate.", "A shell's centre is the mean energy of the middle 80% of its filled states, over all its element's atoms, and its marks are the means around their 10% and 90% points. Its count includes its share of the bonds, so a formally empty shell has one too.", "Energies are from the valence-band top, and states are counted down to −12 eV, or −17 for Cs 5p, Ce 5d, I 5p and Br 4p. A shell may have gaps between its marks, so its centre is a mean and needn't be a level. Weight in a distant band can pull a mark far out, and the centre too.", "The shares of the highest filled and the lowest empty state are means over any states that are degenerate with them. Those within 0.3 eV can differ, since a flatter band nearby can outweigh that state.", "The rest of the states lies in shells that aren't named, such as most elements' outer s, or in no orbital, as between the atoms. Most metals' empty p shells aren't projected on, so their neighbours' counts and shares take in part of that weight.", "The empty d shell of Cs isn't projected on, so the other atoms' shares take in part of that weight.", "The d shell of Ce is wide enough to take in part of the neighbours' states, so its weight in the filled states can be too high.", "These states are calculated without spin–orbit coupling, which would split Br 4p, Ce 4f, Cs 5p and I 5p.", "The remaining notes are on the crystal's structure and ground state.", "r²SCAN leaves the 4f electron of trivalent Ce at the Fermi level, which can make an insulator a metal. A partly filled 4f shell has several states in r²SCAN, and a calculation can end in one that is up to 0.1 eV per atom above the lowest.", "With spin–orbit coupling a gap in r²SCAN+rVV10 is usually too narrow, so it needn't be nearer the real one than the gap without."], "caution": "The crystal's structure or ground state is in some doubt; see the notes after the results.", "structure": {"cell": {"a": 13.933, "b": 8.29, "c": 8.487, "beta": 127.98}, "sites": [["Cs", "4i", 0.2485, 0, 0.7732], ["Ce", "2a", 0, 0, 0], ["I", "8j", 0.0229, 0.2552, 0.2756], ["Br", "4i", 0.2492, 0, 0.2106]], "relaxed_in": "r²SCAN+rVV10", "starting_structure": "a calculated one, made by putting other elements into a structure from the Materials Project or the Crystallography Open Database and relaxing it with the learned potential PET-OMat"}, "values": {"filled_shells": {"Cs 5p": {"electrons_per_atom": 6.0, "centre_eV": -7.27, "lower_mark_eV": -7.3, "upper_mark_eV": -7.2}, "Ce 5d": {"electrons_per_atom": 2.1, "centre_eV": null, "lower_mark_eV": null, "upper_mark_eV": -1.2}, "Ce 4f": {"electrons_per_atom": 1.0, "centre_eV": -0.81, "lower_mark_eV": -1.6, "upper_mark_eV": -0.4}, "I 5p": {"electrons_per_atom": 5.3, "centre_eV": -1.15, "lower_mark_eV": -2.2, "upper_mark_eV": -0.4}, "Br 4p": {"electrons_per_atom": 5.4, "centre_eV": -1.76, "lower_mark_eV": -2.6, "upper_mark_eV": -0.7}}, "shares_within_0.3_eV_of_the_valence_band_top_percent": {"I 5p": 95, "Ce 4f": 2, "Br 4p": 2, "the rest": 1}, "shares_within_0.3_eV_of_the_conduction_band_bottom_percent": {"Ce 4f": 96, "I 5p": 3, "Br 4p": 1}, "shares_of_the_highest_filled_state_percent": {"I 5p": 99}, "shares_of_the_lowest_empty_state_percent": {"Ce 4f": 100}}, "ground_state": {"method": "r²SCAN+rVV10", "program": "our DFT code", "energy_above_hull_meV_per_atom": 7, "magnetic_order": "none"}, "notes_on_the_results": {"notes": ["Part of Ce 5d lies far down, among the s bands, which pull its lower mark down to −11.7 eV, and can pull its centre too, which comes out at −2.86 eV, so neither is given as a value.", "The highest energy at which Cs 5p holds most of the states is −7.17 eV, and the next band begins 4.20 eV above that.", "The remaining notes are on the crystal's structure and ground state.", "At its size, the gap in r²SCAN+rVV10 is typically 20 to 40% too narrow, by our tests, and can be under half the real one.", "Its Ce comes out tetravalent, with no moment, which is doubtful in a compound without N, O, F or Cl: in our tests Ce was trivalent in all 30 such compounds that had a gap and a measured structure, though most of their formulas ask for that. So the real crystal, if it exists, may have moments on Ce, and then a narrower gap or none, whatever the method's usual error."]}, "run_times": {"this_property": ["Our DFT code, r²SCAN+rVV10 single point with density of states (9 atoms, 5×5×5 k-mesh, 10×10×10 k-mesh for the density of states): 52 s on 16 vCPUs (AMD EPYC)."]}}